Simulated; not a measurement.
{"formula": "LaMnSiN", "space_group": "P4/nmm", "property": "surface energy and work function", "of": {"face": "(1 0 0)", "termination": "LaMnSiN, with LaMnSiN at 1.94 Å beneath it as cut"}, "method": {"name": "r²SCAN on a slab", "program": "dft", "known_error": "In our r²SCAN tests on four faces of Fe and Ni, work functions were 0.25 to 1.0 eV too low, and Fe's mean surface energy matched measurement; other magnets' are untested."}, "notes": ["The slab was started in the crystal's magnetic order, and no other was tried at the face.", "The surface stress is rough: in our test on one face of a metal, it went from 0.8 to 1.9 N/m with the mesh and the thickness.", "The moments are sizes, for each element's outermost atoms, however deep those lie. Each is within a sphere whose radius is about 0.4 of its atom's shortest bond, so a change in that bond at the face changes the value by that alone.", "The slab is bare and stoichiometric. A learned potential (PET-OMat) chose its cut and starting positions, from which r²SCAN relaxed it. A reconstruction may have been missed, and no other thickness was tried.", "The remaining notes are on the crystal's structure and ground state.", "r²SCAN can give a metal moments that are too large, or that the real one lacks, and can choose the wrong order."], "caution": "The crystal's structure or ground state is in some doubt; see the notes after the results.", "values": {"surface_energy_J_per_m2": 1.57, "work_function_eV": 3.28, "tensile_surface_stress_averaged_over_directions_N_per_m": 0.0, "outer_atoms_move_out_from_slab_middle_A": {"La": -0.16, "Mn": 0.06, "Si": 0.13, "N": -0.3}, "moment_within_spheres_of_topmost_atoms_μB": {"Mn": 3.54}, "their_moment_within_spheres_in_the_crystal_μB": {"Mn": 2.8}}, "structure": {"origin_choice": 2, "cell": {"a": 3.852, "c": 8.732}, "sites": [["La", "2c", 0.25, 0.25, 0.3454], ["Mn", "2a", 0.75, 0.25, 0], ["Si", "2c", 0.25, 0.25, 0.8321], ["N", "2c", 0.25, 0.25, 0.6293]], "relaxed_in": "r²SCAN", "starting_structure": "a guess, made by putting other elements into another crystal's structure, and relaxing or resizing it with learned potentials", "slab": {"atoms": 48, "thickness_A": 11.7, "surface_cell": {"a": 7.63, "b": 9.44, "gamma": 67.6}}}, "ground_state": {"method": "r²SCAN", "program": "dft", "energy_above_hull_meV_per_atom": 28, "magnetic_order": "antiferromagnetic"}, "notes_on_the_results": {"notes": ["The cut breaks 12.0 La–La (3.81 to 3.89 Å), 12.0 La–N (2.69 to 2.77 Å), 12.0 La–Si (3.13 to 3.14 Å), 6.0 Mn–Mn (2.60 to 2.85 Å) and 6.0 Mn–Si (2.44 Å) bonds per nm², for the two new faces together.", "The remaining notes are on the crystal's structure and ground state.", "In its magnetic order, a distortion strains the crystal by up to 1.9% and shifts atoms by up to 0.09 Å, which is averaged out in the structure that is given.", "The ground state's bands, in r²SCAN, touch or overlap only slightly, and that functional can close a real gap."]}, "run_times": {"this_property": ["The learned potential PET-OMat, first guess at the structure, which DFT may not use (16 atoms): 7 s on 4 vCPUs (AMD EPYC).", "The learned potential PET-OMat, screening and relaxations of candidate slabs, 4 runs: from 40 s (at most 96 atoms, 1 face) to 1.9 min (at most 96 atoms, 12 faces) on 16 vCPUs, summing to 4.6 min.", "r²SCAN relaxation in a fixed cell, 3 runs (spin-polarised, cell with vacuum): from 57 s (32 atoms, 50 k-points, 5 steps) to 3.9 min (32 atoms, 40 k-points, 9 steps) on 16 vCPUs (Intel Xeon), summing to 7.6 min.", "r²SCAN single point, 6 runs (spin-polarised): from 50 s (16 atoms, 816 k-points) to 3.5 min (32 atoms, 84 k-points, cell with vacuum) on 16 vCPUs (Intel Xeon), summing to 11 min.", "Together these used 6.1 vCPU-hours.", "These runs were for 3 cuts of its faces together."]}}